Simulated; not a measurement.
{"formula": "Sc3Ta2NbC6", "space_group": "C2/m", "property": "orbital make-up of the electronic states", "method": {"name": "r²SCAN, with Löwdin's projections of the states", "program": "our DFT code", "known_error": "In our tests on 61 crystals, our DFT code and VASP agreed within 0.05 eV on a centre and 1 point on a share nine times in ten, but another choice of orbitals often changes a share by 10 to 60% of itself, and typically moves a centre by 0.1 eV, or by 0.3 for an early metal's d and 0.7 for a metal's p."}, "notes": ["Our DFT code projects the states on free atoms' orbitals, made orthogonal by Löwdin's method, and our own script averages over energy, so counts and shares are approximate.", "A shell's centre is the mean energy of the middle 80% of its filled states, over all its element's atoms, and its marks are the means around their 10% and 90% points. Its count includes its share of the bonds, so a formally empty shell has one too.", "Energies are from the Fermi level, and states are counted down to −17 eV. A shell may have gaps between its marks, so its centre is a mean and needn't be a level. Weight in a distant band can pull a mark far out, and the centre too.", "Densities of states are of both spins, and are converged to about 5%, except beside narrow peaks and in dips. Those at the Fermi level are averaged over about 0.1 eV, so beside a steep edge they take in its tail.", "The rest of the states lies in shells that aren't named, such as most elements' outer s, or in no orbital, as between the atoms. Most metals' empty p shells aren't projected on, so their neighbours' counts and shares take in part of that weight.", "The d shell of Sc is wide enough to take in part of the neighbours' states, so its weight in the filled states and at the Fermi level can be too high.", "These states are calculated without spin–orbit coupling, which would split Ta 5d."], "values": {"filled_shells": {"Sc 3d": {"electrons_per_atom": 1.8, "centre_eV": null, "lower_mark_eV": null, "upper_mark_eV": -1.0}, "Ta 5d": {"electrons_per_atom": 3.5, "centre_eV": null, "lower_mark_eV": null, "upper_mark_eV": -1.7}, "Nb 4d": {"electrons_per_atom": 3.8, "centre_eV": null, "lower_mark_eV": null, "upper_mark_eV": -1.6}, "C 2p": {"electrons_per_atom": 3.3, "centre_eV": -2.87, "lower_mark_eV": -4.8, "upper_mark_eV": -1.0}}, "states_at_the_fermi_level_per_eV_per_atom": 0.13, "mean_states_per_eV_per_atom_in_ranges_from_the_fermi_level": {"−1.5 to 0 eV": 0.34, "−0.3 to 0 eV": 0.12, "0 to 0.3 eV": 0.13, "0 to 1.5 eV": 0.22}, "shares_at_the_fermi_level_percent": {"C 2p": 58, "Sc 3d": 17, "Ta 5d": 13, "Nb 4d": 9, "the rest": 3}, "states_at_the_fermi_level_per_eV_per_atom_of_its_element": {"Sc 3d": 0.083, "Ta 5d": 0.1, "Nb 4d": 0.13, "C 2p": 0.15}}, "structure": {"cell": {"a": 5.536, "b": 9.59, "c": 5.612, "beta": 109.24}, "sites": [["Sc", "2a", 0, 0, 0], ["Sc", "4g", 0, 0.3337, 0], ["Ta", "4h", 0, 0.1667, 0.5], ["Nb", "2d", 0, 0.5, 0.5], ["C", "4i", 0.2435, 0, 0.7345], ["C", "8j", 0.2455, 0.3327, 0.7344]], "relaxed_in": "r²SCAN", "starting_structure": "a calculated one from the Alexandria database"}, "ground_state": {"method": "r²SCAN", "program": "our DFT code", "energy_above_hull_meV_per_atom": 1, "magnetic_order": "none"}, "notes_on_the_results": {"notes": ["Part of Sc 3d lies far down, among the s bands, which pull its lower mark down to −8.9 eV, and can pull its centre too, which comes out at −2.89 eV, so neither is given as a value.", "Part of Ta 5d lies far down, among the s bands, which pull its lower mark down to −10.3 eV, and can pull its centre too, which comes out at −4.13 eV, so neither is given as a value.", "Part of Nb 4d lies far down, among the s bands, which pull its lower mark down to −9.9 eV, and can pull its centre too, which comes out at −3.99 eV, so neither is given as a value.", "Within 1.5 eV of the Fermi level the density of states, per eV and atom and averaged over about 0.1 eV, is highest (0.54) at −1.40 eV. Within 1.5 eV of the Fermi level it is lowest (0.12) at −0.20 eV."]}, "run_times": {"this_property": ["Our DFT code, r²SCAN single point with density of states (12 atoms, 448 k-points, 2,548-point k-mesh for the density of states): 23 s on 16 vCPUs (AMD EPYC)."]}}